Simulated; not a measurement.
{"compound": "Co(C5H5)2", "formula": "C10H10Co", "g_per_mol": 189.1, "ligands_with_charges_guessed_from_their_bond_lengths": {"C5H5": "c1cc[cH-]c1, bound by 5 C in the start"}, "crystal": "This packing is hypothetical. The start is the measured structure of Fe(C5H5)2 (Brock and Fu, 1997, doi:10.1107/S0108768197005132; COD 2101932), with its Fe replaced by Co. A real crystal of the compound, if there is one, may pack or join in another way, which would probably make it less volatile. As it's used here, it's in P2_1/c and is made of molecules, with 2 C10H10Co in a primitive cell.", "method": "Plane-wave PAW DFT in VASP 6.6.1, at 520 eV, without spin–orbit coupling. rev-vdW-DF2 relaxed the crystal, with its cell and in its starting symmetry unless a mode at Γ proved clearly unstable, and the free molecule. r²SCAN-D4, r²SCAN+rVV10 and, in all but the dearest crystals, PBE0-D4 are single points on those structures. The compound is taken to stay this crystal and to evaporate whole: melting, other crystal forms, the loss of a ligand and decomposition weren't calculated, so a value doesn't show that it can be sublimed. Each molecule is in a cube that keeps it over 9 Å from its images, with a dipole correction. The crystal's k-mesh is 3×2×2 for its energies, in a primitive cell of 5.7×8.1×8.3 Å. PBE0's exact exchange is cut off at 7 Å in both phases. No larger or smaller molecule was tried in the vapour. Every method shares rev-vdW-DF2's harmonic vibrations. The crystal has no thermal expansion or disorder, which overstates the entropy of sublimation and the pressure. The gas is ideal, with one conformer and any mirror image. Above its melting point the real pressure is the liquid's, which is lower. The vibrations come from finite differences, of 0.015 Å in the gas and 0.015 Å in the crystal, in a cell of 168 atoms at one k-point, with Phonopy and no dipole–dipole correction. Imaginary modes count as real, and none as under 8 cm⁻¹. By our own approximation, each group that can turn has a weak further spring, so that its entropy tends to a free rotor's and doesn't grow without limit.", "known_errors": ["In a check against measurements, rev-vdW-DF2 met our marks for enthalpies and temperatures, but missed our mark for changes between like compounds. They're mostly halides, carbonyls, cyclopentadienyls and β-diketonates, with no amide or alkoxide. Some vibrations, single points and gases' shapes were redone after its first scores.", "On 69 measured crystals the enthalpy's mean error was 13% in rev-vdW-DF2, 13% in r²SCAN-D4, 19% in r²SCAN+rVV10 and 11% in PBE0-D4, with biases of +8%, +3%, +17% and +3%. Part of that is the measurements', as two of one compound differ by 13% on average, in the 39 that have several. In rev-vdW-DF2 the change between 92 like pairs was off by 14 kJ/mol (81% of its mean size), with the right sign in 40 of the 53 changes of 10 kJ/mol or more.", "On 29, the kelvins at which a measured pressure is reached were off by 8%, 12%, 8% and 12%, in that order of methods, and the pressures by a mean 1.0, 1.6, 1.0 and 1.7 powers of ten. For the 16 metal-organics, hypothetical packings included, log10 of the calculated pressure over the measured one averaged +1.2, +1.9, +0.1 and +2.4, and 9 M(acac)3's entropies of sublimation were 12 to 20% too high, which r²SCAN+rVV10's high enthalpies offset.", "Hypothetical packings were off by 24% in 25 enthalpies and 15% in 6 temperatures, in rev-vdW-DF2. The worst temperature, ZrBr4's, was off by -44%.", "A second DFT program, our DFT code, repeated 44 early crystals' static energies on the same structures. It differed by a mean 1.5% in r²SCAN+rVV10, but was always lower in rev-vdW-DF2: by 4 to 7% for compounds with carbon, and by up to 18% for halides.", "In small crystals, 680 eV (six tested) or finer grids (five) moved the static energies by 0.6% at most. Another 3 Å on the least vacuum and the mesh's least repeat (eleven) moved them by up to 0.3%, or 2% in SbI3. A larger cell for the vibrations moved six crystals' entropies by up to 1.6%, and their lowest optical modes by up to 7%, but in 39 whose first cell had forces of over 0.04 eV/Å it moved the entropy by up to 6%, and in 17 of those a low mode by 10 to 58%. ", "For a random 30 early molecules of over 35 atoms, a longer search of the gas's shapes, from another seed, gained at most 0.6 kJ/mol (0.3% of the static energy). "], "spin": {"net_unpaired_electrons": "1", "about": "The lowest that was found in r²SCAN, for the molecule in its starting shape. It's held in both phases, with the crystal's molecules parallel.", "others_in_kJ_per_mol_above_it": {"3": 149, "5": 627}}, "sublimation": [{"change": "Co(C5H5)2, crystal → Co(C5H5)2, gas", "static_energy_kJ_per_mol": {"rev-vdW-DF2": 83.1, "r²SCAN-D4": 75.4, "r²SCAN+rVV10": 87.1, "PBE0-D4": 74.1, "range": "13.0 kJ/mol, 16% of their mean size"}, "enthalpy_at_298_K_kJ_per_mol": {"rev-vdW-DF2": 77.6, "r²SCAN-D4": 69.8, "r²SCAN+rVV10": 81.6, "PBE0-D4": 68.6, "range": "13.0 kJ/mol, 17% of their mean size"}, "entropy_at_298_K_and_1_bar_J_per_mol_K": 182, "zero_point_change_kJ_per_mol": -3.7}], "vapour_pressure_over_the_crystal": {"°C": [0, 25, 50, 100], "log10_Pa": {"r²SCAN-D4": [1.2, 2.3, 3.2, 4.7], "r²SCAN+rVV10": [-1.1, 0.2, 1.3, 3.1], "PBE0-D4": [1.4, 2.5, 3.4, 4.9]}, "K_at_which_it_is_133_Pa_(1_Torr)": {"rev-vdW-DF2": 327, "r²SCAN-D4": 294, "r²SCAN+rVV10": 344, "PBE0-D4": 289, "range": "55 K, 18% of their mean size"}}, "parts_of_the_first_static_energy_kJ_per_mol": {"parting_the_rigid_molecules_in_rev-vdW-DF2": 85.4, "their_relaxing_in_the_gas_in_rev-vdW-DF2": -2.3, "the_D4_term_of_r²SCAN-D4": 47.1, "the_D4_term_of_PBE0-D4": 79.7}, "in_rev-vdW-DF2": {"mean_bonds_Å": {"relaxed_crystal": {"Co–C": 2.096}, "gas": {"Co–C": 2.093}}, "crystal": {"density_g_per_cm3": 1.657, "short_contacts_between_molecules_Å": {"C···H": 2.7, "C···C": 3.48, "H···H": 2.35, "Co···C": 4.33}, "lowest_optical_modes_at_Γ_cm-1": "9i 41 42 68 71 74 86 89 90 100 106 106", "space_group": "P2_1/c", "hall_symbol": "-P 2ybc", "cell_Å_and_degrees": [5.666, 8.088, 9.842, 90.0, 122.826, 90.0], "fractional_sites": "Co 0.5000 0.0000 0.0000; C 0.1956 0.1751 0.9488; C 0.0797 0.0526 0.8208; C 0.4221 0.2561 0.9529; C 0.2380 0.0561 0.7487; C 0.4607 0.1748 0.8367; H 0.1193 0.2014 0.0270; H 0.9046 0.9700 0.7877; H 0.5578 0.3514 0.0378; H 0.2088 0.9765 0.6515; H 0.6222 0.2037 0.8125"}, "gas": {"Co(C5H5)2": {"search": "The learned potential OrbMol-v2 relaxed 16 shaken starts, with any groups turned, and no other isomer tried. DFT relaxed the shape that it has in the crystal's start, and the potential's lowest. The first ended lower, by 1.8 kJ/mol. One ring was then turned halfway to its next atom and it was relaxed again, which gained under 0.3 kJ/mol, if anything.", "ligand_atoms_at_bonding_distance": "Co has 10 C", "dipole_D_in_r²SCAN": 0.04, "symmetry_within_0.3_Å": {"symmetry_number": 10}, "lowest_modes_cm-1": "32 42 138 142 210 280 319 333 387 410 568 570", "structure_Å": "Co 0.000 0.000 -0.001; C 1.717 -1.156 0.216; C 2.006 0.236 0.499; C 1.287 -1.255 -1.130; C 1.754 0.991 -0.672; C 1.221 0.083 -1.651; C -1.165 0.674 1.587; C -1.497 1.439 0.443; C -1.454 -0.718 1.304; C -1.904 0.513 -0.579; C -1.964 -0.807 -0.015; H 1.825 -1.978 0.919; H 2.366 0.625 1.450; H 0.975 -2.160 -1.644; H 1.853 2.067 -0.783; H 0.887 0.356 -2.650; H -0.770 1.057 2.525; H -1.379 2.513 0.325; H -1.311 -1.546 1.995; H -2.187 0.779 -1.596; H -2.257 -1.715 -0.536"}}}, "doubts": ["Some of these results are doubtful; see the notes after them."], "notes_on_the_results": {"doubts": ["One k-point may be too few for the crystal's vibrations (its gap is 0.3 eV, and their cell has forces of up to 0.03 eV/Å), so the entropy and its lowest modes are less sure."]}, "run_times": ["r²SCAN single point on a molecule, to choose its spin, in VASP, 3 runs (21 atoms): 87 to 552 s each on 16 vCPUs (AMD EPYC).", "rev-vdW-DF2 relaxation of a crystal and its cell in VASP (42 atoms): 793 s on 16 vCPUs (AMD EPYC).", "rev-vdW-DF2 force constants of a crystal by finite differences in VASP, 2 runs (168 atoms): 3,838 to 5,831 s each on 16 vCPUs (AMD EPYC).", "phonons and free energies from the force constants, in Phonopy (42 atoms): 2 s on 4 vCPUs (AMD EPYC).", "single points on a crystal, up to r²SCAN+rVV10, in VASP (42 atoms): 172 s on 16 vCPUs (Intel Xeon).", "single points on a crystal, up to PBE0, in VASP (42 atoms): 1,098 s on 16 vCPUs (AMD EPYC).", "rev-vdW-DF2 single point on a molecule in its crystal's shape, in VASP (21 atoms): 735 s on 16 vCPUs (AMD EPYC).", "a search of a molecule's shapes, with the learned potential OrbMol-v2 (21 atoms): 39 s on 8 vCPUs (AMD EPYC).", "rev-vdW-DF2 relaxation of a molecule in VASP, 3 runs (21 atoms): 758 to 1,922 s each on 16 vCPUs (AMD EPYC, Intel Xeon).", "rev-vdW-DF2 force constants of a molecule by finite differences in VASP (21 atoms): 1,260 s on 16 vCPUs (AMD EPYC).", "single points on a molecule, up to r²SCAN+rVV10, in VASP (21 atoms): 1,182 s on 16 vCPUs (AMD EPYC).", "single points on a molecule, up to PBE0, in VASP (21 atoms): 950 s on 16 vCPUs (AMD EPYC)."]}